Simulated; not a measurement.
{"formula": "Sc4AuZn3", "space_group": "P4/mmm", "property": "plasma frequency and Fermi velocity", "method": {"name": "r²SCAN", "program": "The DFT code and BoltzTraP2 26.3.1", "known_error": "In our tests on 28 metals, its plasma frequencies missed the measured ones by 13% in the median and were mostly too high, most of all in the magnets Fe and FeSn, at 1.7 and 2.6 times the measured."}, "notes": ["BoltzTraP2 interpolated the bands from 330 irreducible k-points. The sums over the Fermi surface are at 300 K, without spin–orbit coupling. The plasma frequency is Drude's, unscreened. All electrons are taken to have one mean free path λ, which isn't calculated. Correlations that make electrons heavier are left out."], "values": {"plasma_frequency_eV": 4.05, "rms_fermi_velocity_1e5_m_per_s": 4.14, "resistivity_times_mean_free_path_1e-16_ohm_m2": 13.3, "lowest_plasma_frequency_eV": 3.47, "highest_plasma_frequency_eV": 4.31, "resistivity_times_mean_free_path_along_best_axis_1e-16_ohm_m2": 11.9, "resistivity_times_mean_free_path_along_worst_axis_1e-16_ohm_m2": 17.3}, "structure": {"cell": {"a": 3.355, "c": 13.274}, "sites": [["Sc", "2g", 0, 0, 0.1274], ["Sc", "2g", 0, 0, 0.3759], ["Au", "1c", 0.5, 0.5, 0], ["Zn", "1d", 0.5, 0.5, 0.5], ["Zn", "2h", 0.5, 0.5, 0.2544]], "relaxed_in": "r²SCAN", "starting_structure": "a calculated one from the Alexandria database"}, "ground_state": {"method": "r²SCAN", "program": "dft", "energy_above_hull_meV_per_atom": 4, "magnetic_order": "none"}, "notes_on_the_results": {"notes": ["The plasma frequency is 4.31 eV in the ab plane and 3.47 along c, with a root mean square of 4.05. On their own k-mesh, these sums have 0.69 states per eV and atom at the Fermi level.", "The resistivity times λ is 11.9 × 10⁻¹⁶ Ω m² in the ab plane and 17.3 along c, with a harmonic mean of 13.3."]}, "run_times": {"this_property": ["r²SCAN single point with band energies, 2 runs (8 atoms, 288 k-points): 15 s (bands at 63 k-points) and 21 s (bands at 144 k-points) on 4 vCPUs (AMD EPYC).", "r²SCAN single point with band energies, 3 runs (8 atoms, 288 k-points): from 8 s (bands at 330 k-points) to 15 s (bands at 320 k-points) on 16 vCPUs (AMD EPYC), summing to 37 s.", "BoltzTraP2, band interpolation and Boltzmann transport, 3 runs (8 atoms, 7 bands): from 7 s (144 irreducible k-points) to 10 s (330 irreducible k-points) on 4 vCPUs (AMD EPYC), summing to 25 s.", "Together these used 14 vCPU-minutes."]}}